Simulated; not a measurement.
{"formula": "Y2FeO5", "space_group": "Pnma", "property": "lattice thermal conductivity", "of": {"temperature_K": 300}, "method": {"name": "the phonons' Boltzmann equation with three-phonon, four-phonon and isotope scattering but none by electrons or spins, and wave-like tunnelling between branches, on forces from r²SCAN+U", "program": "The DFT code, phono3py 4.13 and FourPhonon 1.3, with our own scripts for the force constants", "known_error": "In our test on six metals, against the lattice's part in published calculations that have the electrons' scattering, three came within 15% and three were about 2 to 4 times too high, and four carbides and nitrides that we checked for their high values were 4 to 9 times too high."}, "notes": ["The crystal is taken as perfectly ordered, and any mixing of its elements on one kind of site, as in a solid solution, would usually lower the conductivity, and greatly if their masses differ widely.", "The conductivity is a mean over directions, for the perfect lattice as it is at 0 K, whether or not that survives to this temperature.", "The force constants were fitted to the forces in 46 randomly displaced supercells, without the long-range forces of Born charges, which need a gap.", "The forces are those of the ferromagnetic state that was calculated, at 0 K. Heat that the spins carry is left out, and so is their scattering of phonons. That scattering would lower the lattice's part, above all where the spins are disordered.", "The strongest bonds set the cubic forces' share, which says little of a loosely held atom.", "The carriers' medians are weighted by the heat that each mode carries, and that of the free path needn't be the product of the other two. These medians follow whichever modes still carry the heat, so more scattering can raise them.", "The carriers' speed along a direction is only its part that way, and the figures that name no direction are of the mean.", "Branches are counted from the lowest at each wavevector.", "The phonons' mesh has 165 wavevectors, and a listed mode's share of the heat is that of all its equivalent wavevectors together. The modes nearest Γ also stand for the longer waves that the mesh misses, so their shares, and those of the lowest frequencies, depend on the mesh.", "Tunnelling between branches is in the conductivity, and is left out of the shares of the heat and of the medians.", "An element's sites are numbered in the order in which the structure lists them.", "The heat capacity and the diffusivity too are the vibrations' alone.", "The supercells' electrons are smeared by 0.2 eV, which weakens any anomaly that comes from the Fermi surface.", "Wavevectors q are in the reciprocal axes of the conventional cell.", "The remaining notes are on the crystal's structure and ground state.", "r²SCAN+U can choose the wrong magnetic order, or give one to a crystal that really has none."], "caution": "Some of these results are doubtful; see the notes after them.", "values": {"conductivity_W_per_m_K": 5.6, "conductivity_by_axis_W_per_m_K": {"a": 4.2, "b": 8.5, "c": 4.2}, "isotopically_pure_conductivity_W_per_m_K": 5.6, "conductivity_in_100_nm_grains_W_per_m_K": 3.5, "conductivity_by_axis_within_one_100_nm_grain_W_per_m_K": {"a": 2.7, "b": 5.6, "c": 2.3}, "frequency_below_which_heat_is_carried_in_100_nm_grains_cm-1": {"50%": 84, "90%": 234}, "percent_of_heat_by_the_lowest_three_branches_in_100_nm_grains": 48, "lattice_thermal_diffusivity_mm2_per_s": 2.3, "isochoric_heat_capacity_MJ_per_m3_K": 2.49, "heat_carriers": {"median_free_path_nm": 42, "median_speed_km_per_s": 3.3, "median_lifetime_ps": 12, "percent_of_heat_capacity_that_carries_half_the_heat": 0.46}, "heat_carriers_along_the_best_direction": {"median_speed_km_per_s": 2.9, "median_lifetime_ps": 10, "percent_of_heat_capacity_that_carries_half_the_heat": 0.38}, "heat_carriers_along_the_worst_direction": {"median_speed_km_per_s": 3.2, "median_lifetime_ps": 17, "percent_of_heat_capacity_that_carries_half_the_heat": 0.08}, "frequency_below_which_heat_is_carried_cm-1": {"50%": 58, "90%": 181}, "percent_of_heat_by_frequency_cm-1": {"0 to 50": 43, "50 to 100": 32, "100 to 150": 11, "150 to 200": 5, "200 to 250": 3, "250 to 300": 1, "over 300": 4}, "percent_of_heat_by_branch": {"1": 18, "2": 36, "3": 13, "4": 3, "5": 4, "6": 1, "7 to 96": 25}, "modes_that_carry_the_most_heat": [{"branch": 2, "at": "q = (0, 0, 1/3)", "equivalent_wavevectors": 2, "frequency_cm-1": 40, "speed_km_per_s": 3.8, "lifetime_ps": 89, "percent_of_heat": 7.2}, {"branch": 2, "at": "q = (0, 1/11, 0)", "equivalent_wavevectors": 2, "frequency_cm-1": 34, "speed_km_per_s": 4.0, "lifetime_ps": 100, "percent_of_heat": 6.9}, {"branch": 2, "at": "q = (1/5, 0, 1/3)", "equivalent_wavevectors": 4, "frequency_cm-1": 46, "speed_km_per_s": 3.6, "lifetime_ps": 42, "percent_of_heat": 4.5}, {"branch": 3, "at": "q = (0, 1/11, 0)", "equivalent_wavevectors": 2, "frequency_cm-1": 58, "speed_km_per_s": 6.7, "lifetime_ps": 24, "percent_of_heat": 4.4}, {"branch": 3, "at": "q = (1/5, 0, 0)", "equivalent_wavevectors": 2, "frequency_cm-1": 41, "speed_km_per_s": 6.2, "lifetime_ps": 31, "percent_of_heat": 3.4}, {"branch": 2, "at": "q = (1/5, 1/11, 0)", "equivalent_wavevectors": 4, "frequency_cm-1": 39, "speed_km_per_s": 3.7, "lifetime_ps": 36, "percent_of_heat": 3.4}, {"branch": 2, "at": "q = (1/5, 0, 0)", "equivalent_wavevectors": 2, "frequency_cm-1": 23, "speed_km_per_s": 3.6, "lifetime_ps": 78, "percent_of_heat": 3.0}, {"branch": 3, "at": "q = (1/5, 1/11, 0)", "equivalent_wavevectors": 4, "frequency_cm-1": 71, "speed_km_per_s": 6.1, "lifetime_ps": 11, "percent_of_heat": 2.7}], "heat_capacity_weighted_anharmonic_linewidth_percent_of_frequency": 2.3, "cubic_forces_at_classical_thermal_displacements_percent_of_harmonic": 16, "four_phonon_percent_of_heat_carrying_phonons_scattering": 3, "tunnelling_percent_of_conductivity": 8}, "structure": {"cell": {"a": 10.354, "b": 3.661, "c": 11.143}, "sites": [["Y", "4c", 0.0967, 0.25, 0.2176], ["Y", "4c", 0.1358, 0.25, 0.5577], ["Fe", "4c", 0.1919, 0.25, 0.875], ["O", "4c", 0.0205, 0.25, 0.8337], ["O", "4c", 0.214, 0.25, 0.0371], ["O", "4c", 0.2485, 0.25, 0.379], ["O", "4c", 0.2639, 0.25, 0.7247], ["O", "4c", 0.4853, 0.25, 0.1026]], "relaxed_in": "r²SCAN+U (U = 2.5 eV on Fe)", "starting_structure": "a calculated one from the Alexandria database"}, "ground_state": {"method": "r²SCAN+U", "program": "dft", "energy_above_hull_meV_per_atom": 57, "magnetic_order": "ferromagnetic", "kind_of_order_is_decided_in_this_method": false}, "notes_on_the_results": {"notes": ["In r²SCAN+U the crystal has no gap, or one of under 0.1 eV. Heat that electrons carry, which is most of a good metal's, is left out, and so is their scattering of phonons. In our test, InAs, InSb and black phosphorus, whose calculated gaps are under 0.1 eV, came within 13% of their measured conductivities. Cu, TiC and θ-TaN came within 15% of the lattice's part in published calculations that have that scattering, but W was 4 times as high. Al was about 2 to 3.5 times as high as published even without it. TiN, HfN, TaC and NbC, which were checked for their high values, were 4 to 9 times as high as published lattice parts.", "The conductivity would be 3% higher without four-phonon scattering, and unchanged in the relaxation-time approximation.", "Our own correction for the longest sound waves, which phono3py's mesh samples poorly, gives 18% of the conductivity.", "The grains' walls are taken to scatter every phonon. The conductivity in grains includes 0.44 W/(m K) of tunnelling, which was calculated again with the walls' scattering added to the modes' widths. The values by axis within one grain include tunnelling.", "Tunnelling isn't calculated again for the mean values without four-phonon scattering and with one isotope of each element, but is held at 0.44 W/(m K).", "By the fitted force constants, the lowest optical mode at Γ is 77 cm⁻¹, moving the atoms mostly along a, with 40% of its kinetic energy on Y (39% on Y1), 31% on O and 29% on Fe; and the lowest mode of the waves that double the cell, at q = (0, 0, 1/2), is 48 cm⁻¹, moving the atoms mostly along a, with 55% of its kinetic energy on Y (30% on Y1 and 25% on Y2), 26% on O and 19% on Fe. A mode can be low because its atoms are heavy, so these shares needn't show which atom is held most loosely.", "A separate calculation of its harmonic spectrum, by frozen waves, found no imaginary mode at its own wavevectors.", "The remaining notes are on the crystal's structure and ground state.", "The magnetic order is undecided, since the lowest states are too close to rank with confidence.", "The ground state's Fermi level lies about 1.6 eV below a gap of about 0.6 eV, with 4 holes between them for every 32 atoms.", "The crystal comes out as a metal with its U, which suits insulators: a U favours moments, and an order of charges or orbitals that would open a gap can be missed."]}, "run_times": {"this_property": ["Drawing of randomly displaced supercells: 2 s on 4 vCPUs (Intel Xeon).", "r²SCAN+U single point, 50 runs (spin-polarised): from 91 s (160 atoms, 2×2×2 k-mesh) to 15 min (160 atoms, 12 k-points) on 16 vCPUs, summing to 3.7 h.", "phono3py and FourPhonon, phonon Boltzmann transport with three-phonon scattering and randomly sampled four-phonon processes, after a fit of force constants to given forces (32 atoms, 165 three-phonon q-points): 9.4 min on 16 vCPUs (Intel Xeon).", "Together these used 61 vCPU-hours."]}}